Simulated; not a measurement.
{"formula": "LaTiAs2", "space_group": "R-3m", "property": "electric field gradients and quadrupole couplings", "method": {"name": "r²SCAN", "program": "dft", "known_error": "In our tests on 74 crystals, none a known magnet or with a U, 83 quadrupole couplings lay typically 10% from the measured ones, but small ones can be far off, and in four salts with nearly degenerate d orbitals Fe's Mössbauer splittings were mostly 1.6 to 3 times too large."}, "notes": ["The gradients are for atoms at rest. Vzz is the tensor's principal value of largest size. A coupling is the size of eQVzz/h, for the isotope's tabulated quadrupole moment Q (Stone, IAEA, INDC(NDS)-0833, 2021).", "The gradients are those of the magnetic state, whose order, uneven filling of the orbitals or slight distortion can give a site a gradient or an asymmetry that the structure's symmetry forbids. Where it makes a site's atoms differ, the largest is given. An NQR line leaves out the hyperfine field of that order, which would split it."], "caution": "Some of these results are doubtful; see the notes after them.", "values": {"sites": {"La": {"Vzz_1e21_V_per_m2": -0.07, "asymmetry": 0.0, "isotope": "139La", "quadrupole_coupling_size_MHz": 0.365, "highest_NQR_line_MHz": 0.078}, "Ti": {"Vzz_1e21_V_per_m2": -1.21, "asymmetry": 0.0, "isotope": "49Ti", "quadrupole_coupling_size_MHz": 7.22, "highest_NQR_line_MHz": 1.55}, "As": {"Vzz_1e21_V_per_m2": -0.3, "asymmetry": 0.0, "Vzz_axis": "along c", "isotope": "75As", "quadrupole_coupling_size_MHz": 2.24, "highest_NQR_line_MHz": 1.12}}}, "structure": {"cell": {"a": 3.991, "c": 19.745}, "sites": [["La", "3a", 0, 0, 0], ["Ti", "3b", 0, 0, 0.5], ["As", "6c", 0, 0, 0.2353]], "relaxed_in": "r²SCAN", "starting_structure": "a calculated one from the Alexandria database"}, "ground_state": {"method": "r²SCAN", "program": "dft", "energy_above_hull_meV_per_atom": 125, "magnetic_order": "antiferromagnetic", "kind_of_order_is_decided_in_this_method": false}, "notes_on_the_results": {"notes": ["By Löwdin's projections, As's p orbital along the axis of Vzz holds 1.29 electrons, and the two across it 1.31 each on average. These counts move charge from anions to cations, so they compare only between sites with like neighbours, and to about 0.03 electron. In our tests an imbalance of under 0.2 electron followed the gradient poorly.", "At La and Ti, a coarser mesh of k-points may change the gradient by up to a quarter, or by 0.04 × 10²¹ V/m² where it is small.", "The remaining notes are on the crystal's structure and ground state.", "The magnetic order is undecided, since the lowest states are too close to rank with confidence. DFT often gives a metal weak moments that the real one lacks, so this one's may not be real."]}, "run_times": {"this_property": ["r²SCAN single point with electric field gradients, 2 runs (8 atoms, spin-polarised): 23 s (1,024 k-points) and 46 s (2,646 k-points) on 16 vCPUs (AMD EPYC).", "r²SCAN single point (8 atoms, 1,352 k-points, spin-polarised): 42 s on 16 vCPUs (AMD EPYC).", "Together these used 30 vCPU-minutes."]}}